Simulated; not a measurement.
{"formula": "Cs3CdMn2Cl9", "space_group": "P-3m1", "property": "effective masses", "method": {"name": "r²SCAN+U+rVV10 without spin–orbit coupling or phonons, as the bare bands' conductivity masses, averaged over each edge's carriers at 300 K", "program": "The DFT code and BoltzTraP2 26.3.1"}, "notes": ["A carrier's mass is the harmonic mean over directions.", "The distance to the next band is the least at one k-point, among the states within 0.1 eV of the edge.", "The moments are held in their order, which a real crystal may have lost at 300 K. Another order, even of nearly the same energy, can halve or double a heavy mass.", "These masses can depend strongly on the U, and with the same U two codes differed by a quarter in one of our tests. Real carriers in such a crystal may hop as small polarons, which are left out.", "The remaining notes are on the crystal's structure and ground state.", "In our tests on five chlorides and bromides, the gap in r²SCAN with a U was up to 1.5 eV too narrow.", "r²SCAN+U+rVV10 can choose the wrong magnetic order, or give one to a crystal that really has none."], "caution": "Some of these results are doubtful; see the notes after them.", "structure": {"cell": {"a": 7.257, "c": 8.889}, "sites": [["Cs", "1a", 0, 0, 0], ["Cs", "2d", "1/3", "2/3", 0.3342], ["Cd", "1b", 0, 0, 0.5], ["Mn", "2d", "1/3", "2/3", 0.8372], ["Cl", "3e", 0.5, 0, 0], ["Cl", "6i", 0.1697, 0.8303, 0.6706]], "relaxed_in": "r²SCAN+U+rVV10 (U = 1.7 eV on Mn)", "starting_structure": "a calculated one from the Alexandria database"}, "values": {"electron_mass_mₑ": 0.38, "electron_masses_by_direction_mₑ": {"in the ab plane": 0.36, "along c": 0.42}, "electron_density_of_states_mass_mₑ": 0.37, "effective_density_of_conduction_states_at_300_K_per_cm3": 5.7e+18, "conduction_bottom_at": "Γ", "distance_to_the_next_conduction_band_of_its_spin_eV": 1.33, "hole_mass_mₑ": 4.0, "hole_masses_by_direction_mₑ": {"in the ab plane": 3.1, "along c": 8.6}, "hole_density_of_states_mass_mₑ": 12, "effective_density_of_valence_states_at_300_K_per_cm3": 9.9e+20, "valence_top_at": "L", "distance_to_the_next_valence_band_of_its_spin_eV": 0.0}, "ground_state": {"method": "r²SCAN+U+rVV10", "program": "dft", "energy_above_hull_meV_per_atom": 3, "magnetic_order": "antiferromagnetic"}, "notes_on_the_results": {"on_the_method": {"known_error": "We have no test on magnets or on bands as narrow as its holes', whose masses depend strongly on the functional and the U, and whose real carriers often hop as small polarons."}}, "run_times": {"this_property": ["r²SCAN+U+rVV10 single point with band energies, 6 runs (15 atoms, 5×5×5 k-mesh, spin-polarised): from 19 s (bands at 24 k-points) to 95 s (bands at 320 k-points) on 16 vCPUs, summing to 5.9 min.", "BoltzTraP2, band interpolation and Boltzmann transport (15 atoms, 6 bands, 408 irreducible k-points): 7 s on 4 vCPUs (Intel Xeon).", "Together these used 95 vCPU-minutes."]}}